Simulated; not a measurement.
{"material": "amorphous SiO₂/largely crystalline HfO₂ with an oxide layer of 50% Nb and 50% Sc", "family": "dipole layers between amorphous silica and largely crystalline hafnia", "design": {"dopant": "Sc", "codopant": "Nb", "share": 50}, "added_cations_1e14_per_cm2": {"Nb": 3.63, "Sc": 3.63}, "method": "Learned potentials made this structure. NEP89 quenched the two films, and PET-MAD relaxed them, and then, with every mass set to 25 u, melted the middle of the stack at 5000 K, held it at 3200 K for 4.5 ps, cooled it to 1400 K in 9 ps and then to 100 K, and relaxed it. r²SCAN at 500 eV (PAW, Γ point, dipole correction) then relaxed it for up to 12 steps, towards 0.12 eV/Å. Atoms tagged 0 stayed where the potentials put them, and those tagged 2 moved as one body. The undoped stacks' and crystalline oxides' values were calculated beforehand in the DFT code, with the same PAW files. A threshold shift is the vacuum step of a blank, which is the same stack with a layer of HfO₂, less this stack's.", "check_against_measurements": "This method missed its check: for six elements, differences between mean shifts were 0.32 V off, where 0.25 was allowed and predicting no change gives 0.44. That supports a large change's direction, and not its size. The other quantities are unchecked. No measured shift was compared for Nb. Measured with Sc alone, in other stacks: −0.05 V for a whole film of its oxide, with fixed charge taken out (Adachi et al., ECS Transactions 11(4), 157, 2007).", "limits": "There is no silicon channel, gate metal or fixed charge, and the layer was put at the interface by hand. The potentials have no explicit long-range electrostatics. PET-MAD's energies favour large dipoles more than r²SCAN's do, so it probably exaggerates differences between layers. The slab's free faces can set its gap. The melt's height is fixed by an assumed volume for each oxide, which the added thickness mostly repeats.", "note": "This is one small glass. Its step scatters from glass to glass by 0.6 to 1.2 V, depending on the layer, so only the mean of many is a prediction. A state's shares are as the DFT code divides it among the atoms, and another division would give other shares.", "zero_of_the_shifts": "The blank only adds HfO₂ to HfO₂, which should shift nothing, yet its vacuum step lies 0.26 ± 0.05 V from that of the stack with no layer, for an unknown cause. So the zero of these shifts is unsure by about that much, and those from the blank were mostly more negative than the measured ones. This layer's mean shift is negative from the blank and positive from the stack with no layer, so the calculation doesn't show which way it moves a threshold.", "threshold_shift_of_all_cells_V": {"mean": -0.1, "standard_error": 0.065, "cells": 128, "mean_from_the_stack_with_no_layer": 0.164}, "r2SCAN": {"vacuum_step_hafnia_less_silica_eV": -0.617, "slab_gap_eV": 3.488, "highest_filled_state_shares": {"O": 0.95, "Si": 0.0, "Hf": 0.04, "Sc": 0.0, "Nb": 0.0}, "lowest_empty_state_shares": {"O": 0.31, "Si": 0.0, "Hf": 0.06, "Sc": 0.01, "Nb": 0.62}, "threshold_shift_V": -1.279, "largest_force_left_eV_per_angstrom": 0.811, "dopants": {"Nb": {"effective_coordination_number": 5.29, "oxygen_bond_angstrom": 1.959, "share_of_its_oxygens_on_Si": 0.33, "share_of_its_oxygens_on_Hf": 0.57}, "Sc": {"effective_coordination_number": 4.76, "oxygen_bond_angstrom": 2.063, "share_of_its_oxygens_on_Si": 0.47, "share_of_its_oxygens_on_Hf": 0.47}}, "Si_O_Si_bridges": 41, "oxygens_on_one_Si": 14, "O_O_bonds": 0}, "structure_from_the_learned_potentials": {"cell_angstrom": [10.5, 10.5, 29.0], "elements": "O O O O Si Si O Si Si Si Si O O Si O O O O Si O O O Si O O O Si Si O Si Si Si Si O O O O Si O O O Si O Si O O O O Si O O O O O O Si Si O Si O O O O O Si O O O O Si O O Hf O O O O O O O O O O O O O O Hf O Hf O Hf O O Hf O O O O O Hf Hf O Hf O O O O O Hf O Hf Hf Hf O Hf O Hf O Hf O O O O O O Hf Hf Hf O Hf O O O Hf Hf Hf O O O O Hf Hf O O O Sc O Sc Nb O O O Sc O O Nb O Nb O O O O O O Sc Nb O", "tags": "111001101011111101001001001001000101011101111011100000110100111010100101112111121122211222112212121121212222222112221212121211122212112121121112111111111111111111111111", "positions_angstrom": [[4.872, 2.768, 15.008], [1.576, 2.797, 10.103], [6.137, 4.143, 18.494], [1.158, 9.436, 7.225], [10.282, 9.322, 8.031], [8.106, 5.722, 11.098], [0.062, 0.909, 11.199], [3.871, 9.848, 6.54], [1.541, 1.572, 11.148], [7.702, 5.45, 6.491], [3.794, 0.238, 9.457], [3.934, 6.694, 11.026], [1.619, 5.125, 11.114], [1.498, 5.91, 14.587], [2.547, 6.316, 13.26], [7.01, 2.888, 13.54], [6.388, 6.367, 6.292], [9.686, 9.007, 12.016], [8.786, 3.986, 8.884], [4.925, 8.612, 6.37], [10.329, 4.426, 9.102], [4.45, 1.598, 8.861], [5.206, 7.167, 7.052], [8.691, 8.392, 14.532], [5.641, 7.363, 8.618], [8.546, 9.056, 5.452], [3.481, 9.36, 14.396], [4.771, 2.083, 7.348], [7.656, 3.997, 5.756], [1.287, 4.327, 9.742], [1.164, 9.407, 5.614], [3.706, 4.853, 7.948], [9.131, 0.048, 5.854], [4.794, 4.981, 9.176], [3.899, 6.18, 7.012], [8.176, 4.224, 10.378], [9.299, 10.493, 7.484], [5.367, 2.88, 13.419], [6.132, 9.62, 12.74], [4.43, 8.044, 14.695], [9.624, 7.906, 7.571], [10.259, 8.065, 10.814], [1.29, 7.634, 11.234], [7.993, 1.685, 13.961], [4.849, 10.167, 10.542], [0.422, 7.996, 5.205], [2.489, 0.506, 10.386], [6.544, 6.267, 10.871], [5.238, 6.371, 9.909], [3.931, 3.467, 7.116], [6.352, 2.299, 7.216], [4.395, 0.877, 6.304], [0.125, 0.099, 5.148], [2.744, 9.601, 5.355], [3.541, 9.776, 12.818], [9.794, 0.095, 12.354], [9.46, 7.758, 5.935], [9.215, 6.844, 10.531], [7.792, 2.586, 6.562], [8.871, 6.288, 5.715], [9.395, 2.392, 14.508], [8.402, 0.837, 12.621], [8.474, 5.554, 12.638], [8.246, 1.367, 5.572], [4.902, 10.44, 12.162], [8.867, 2.793, 7.773], [1.049, 4.352, 14.29], [2.251, 5.004, 8.646], [7.91, 5.144, 8.097], [2.356, 6.469, 11.603], [3.472, 9.816, 8.127], [10.441, 9.13, 9.606], [1.996, 2.274, 18.27], [3.493, 7.978, 17.93], [1.476, 9.434, 23.849], [6.257, 9.059, 16.453], [4.572, 5.438, 15.303], [4.929, 4.291, 12.805], [3.149, 5.937, 20.071], [6.718, 5.936, 23.852], [3.153, 9.373, 20.177], [3.278, 0.554, 18.188], [1.79, 7.683, 22.032], [9.533, 9.439, 23.8], [9.53, 5.943, 23.807], [7.226, 0.627, 14.931], [5.746, 5.905, 20.153], [5.571, 0.686, 23.421], [4.32, 4.193, 21.839], [8.162, 5.939, 22.33], [5.693, 9.422, 19.882], [4.56, 7.617, 19.763], [4.32, 0.686, 21.834], [7.046, 4.188, 22.036], [7.264, 5.888, 18.68], [7.045, 0.687, 22.036], [6.686, 2.712, 16.717], [4.276, 5.946, 23.797], [8.58, 4.1, 18.339], [8.456, 2.386, 20.204], [5.574, 4.187, 23.424], [4.572, 0.656, 19.712], [7.044, 7.688, 22.039], [4.505, 4.246, 19.692], [1.793, 0.686, 22.032], [9.572, 0.687, 21.846], [9.532, 2.437, 23.801], [6.719, 9.438, 23.852], [1.791, 4.19, 22.027], [2.908, 9.435, 22.316], [4.277, 9.438, 23.789], [9.848, 0.669, 19.711], [1.91, 9.465, 18.524], [0.328, 0.685, 23.427], [9.572, 4.19, 21.847], [5.57, 7.687, 23.425], [0.516, 5.93, 19.773], [0.328, 4.186, 23.428], [1.241, 4.174, 18.144], [0.326, 7.684, 23.43], [0.469, 9.433, 19.991], [1.474, 5.932, 23.85], [8.426, 9.447, 20.147], [1.475, 2.439, 23.843], [6.035, 7.552, 18.357], [3.188, 2.498, 20.082], [7.173, 9.364, 18.44], [2.911, 5.937, 22.319], [8.16, 9.438, 22.328], [4.278, 2.438, 23.788], [10.033, 4.185, 19.724], [6.719, 2.437, 23.848], [0.094, 0.133, 13.798], [0.503, 2.409, 19.842], [8.162, 2.437, 22.327], [9.9, 7.661, 19.706], [2.91, 2.439, 22.314], [10.41, 9.395, 16.492], [5.792, 2.348, 19.975], [9.573, 7.684, 21.846], [8.547, 5.942, 20.246], [2.044, 6.041, 18.141], [5.019, 7.201, 16.543], [4.32, 7.686, 21.836], [6.599, 6.922, 14.118], [6.623, 5.741, 16.635], [8.448, 6.372, 14.359], [8.398, 0.751, 18.255], [6.767, 8.994, 14.454], [0.063, 8.915, 14.856], [1.982, 8.877, 14.726], [2.068, 6.089, 16.064], [1.54, 2.121, 15.942], [5.575, 0.946, 16.119], [3.933, 3.141, 17.642], [0.922, 7.712, 18.192], [0.806, 2.474, 14.368], [0.137, 6.821, 14.475], [7.228, 2.379, 18.638], [1.783, 2.043, 12.706], [4.94, 1.546, 12.554], [0.78, 0.641, 18.185], [4.197, 5.566, 17.812], [4.057, 0.042, 15.295], [8.495, 7.647, 18.247], [4.878, 6.142, 13.466], [5.222, 4.109, 16.578], [5.986, 0.705, 18.134]]}, "structure_after_r2SCAN": {"cell_angstrom": [10.5, 10.5, 29.0], "elements": "O O O O Si Si O Si Si Si Si O O Si O O O O Si O O O Si O O O Si Si O Si Si Si Si O O O O Si O O O Si O Si O O O O Si O O O O O O Si Si O Si O O O O O Si O O O O Si O O Hf O O O O O O O O O O O O O O Hf O Hf O Hf O O Hf O O O O O Hf Hf O Hf O O O O O Hf O Hf Hf Hf O Hf O Hf O Hf O O O O O O Hf Hf Hf O Hf O O O Hf Hf Hf O O O O Hf Hf O O O Sc O Sc Nb O O O Sc O O Nb O Nb O O O O O O Sc Nb O", "tags": "111001101011111101001001001001000101011101111011100000110100111010100101112111121122211222112212121121212222222112221212121211122212112121121112111111111111111111111111", "positions_angstrom": [[5.239, 2.679, 14.687], [1.487, 2.69, 9.914], [6.866, 4.02, 18.035], [1.158, 9.436, 7.225], [10.282, 9.322, 8.031], [8.161, 5.672, 11.128], [0.08, 0.879, 11.234], [3.871, 9.848, 6.54], [1.549, 1.532, 11.034], [7.702, 5.45, 6.491], [3.805, 0.218, 9.429], [4.016, 6.606, 10.949], [1.712, 4.93, 11.102], [1.713, 5.767, 14.44], [2.641, 6.243, 13.105], [7.228, 2.658, 13.044], [6.388, 6.367, 6.292], [10.033, 8.835, 12.009], [8.786, 3.986, 8.884], [4.925, 8.612, 6.37], [10.322, 4.464, 9.077], [4.45, 1.598, 8.861], [5.206, 7.167, 7.052], [9.054, 8.352, 14.321], [5.641, 7.363, 8.618], [8.546, 9.056, 5.452], [3.698, 9.153, 14.351], [4.771, 2.083, 7.348], [7.656, 3.997, 5.756], [1.281, 4.26, 9.691], [1.164, 9.407, 5.614], [3.706, 4.853, 7.948], [9.131, 0.048, 5.854], [4.855, 4.946, 9.118], [3.899, 6.18, 7.012], [8.194, 4.191, 10.379], [9.299, 10.493, 7.484], [5.578, 2.762, 13.067], [6.153, 9.432, 12.498], [4.475, 7.73, 14.5], [9.624, 7.906, 7.571], [10.377, 7.944, 10.718], [1.413, 7.434, 10.935], [8.155, 1.585, 13.81], [4.822, 10.033, 10.447], [0.422, 7.996, 5.205], [2.481, 0.442, 10.326], [6.583, 6.231, 10.883], [5.304, 6.324, 9.865], [3.931, 3.467, 7.116], [6.352, 2.299, 7.216], [4.395, 0.877, 6.304], [0.125, 0.099, 5.148], [2.744, 9.601, 5.355], [3.553, 9.615, 12.781], [10.045, -0.107, 12.398], [9.46, 7.758, 5.935], [9.255, 6.776, 10.516], [7.792, 2.586, 6.562], [8.871, 6.288, 5.715], [9.58, 2.269, 14.262], [8.542, 0.357, 12.74], [8.499, 5.498, 12.665], [8.246, 1.367, 5.572], [4.898, 10.291, 12.064], [8.867, 2.793, 7.773], [1.131, 4.266, 14.106], [2.251, 5.004, 8.646], [7.91, 5.144, 8.097], [2.444, 6.321, 11.479], [3.472, 9.816, 8.127], [10.451, 9.103, 9.591], [2.726, 2.092, 17.888], [4.213, 7.738, 17.548], [2.292, 9.256, 23.402], [6.902, 8.841, 16.066], [5.272, 5.287, 14.91], [5.136, 4.187, 12.473], [3.944, 5.777, 19.663], [7.534, 5.758, 23.405], [3.987, 9.22, 19.738], [4.11, 0.371, 17.724], [2.606, 7.506, 21.586], [10.35, 9.261, 23.353], [10.346, 5.765, 23.36], [7.325, 0.645, 14.822], [6.537, 5.732, 19.736], [6.387, 0.508, 22.974], [5.137, 4.016, 21.392], [8.979, 5.762, 21.883], [6.525, 9.256, 19.36], [5.367, 7.454, 19.325], [5.136, 0.509, 21.387], [7.862, 4.011, 21.589], [8.048, 5.706, 18.248], [7.861, 0.51, 21.589], [7.378, 2.695, 16.221], [5.092, 5.768, 23.35], [9.357, 3.931, 17.861], [9.243, 2.278, 19.754], [6.391, 4.01, 22.977], [5.406, 0.496, 19.287], [7.861, 7.51, 21.592], [5.287, 4.096, 19.286], [2.61, 0.508, 21.585], [10.389, 0.51, 21.399], [10.348, 2.26, 23.354], [7.535, 9.26, 23.405], [2.607, 4.012, 21.58], [3.724, 9.258, 21.869], [5.094, 9.261, 23.342], [10.62, 0.472, 19.255], [2.721, 9.268, 18.108], [1.144, 0.508, 22.98], [10.388, 4.012, 21.4], [6.386, 7.509, 22.978], [1.286, 5.802, 19.324], [1.145, 4.009, 22.981], [2.031, 3.989, 17.836], [1.142, 7.507, 22.984], [1.287, 9.254, 19.583], [2.291, 5.755, 23.403], [9.24, 9.273, 19.637], [2.291, 2.262, 23.396], [6.782, 7.322, 17.896], [3.983, 2.307, 19.648], [7.975, 9.189, 17.875], [3.727, 5.76, 21.872], [8.977, 9.26, 21.881], [5.094, 2.261, 23.341], [10.808, 4.008, 19.279], [7.535, 2.26, 23.401], [0.423, -0.005, 13.779], [1.271, 2.197, 19.417], [8.979, 2.26, 21.88], [10.658, 7.522, 19.25], [3.726, 2.261, 21.867], [10.18, 9.337, 16.511], [6.598, 2.216, 19.54], [10.389, 7.507, 21.399], [9.34, 5.735, 19.8], [2.765, 5.911, 17.772], [5.77, 7.085, 16.043], [5.136, 7.508, 21.389], [6.804, 7.089, 14.001], [7.478, 5.626, 16.09], [8.605, 6.334, 14.424], [9.16, 0.701, 17.822], [7.233, 9.212, 14.081], [0.315, 8.823, 14.97], [2.26, 8.974, 15.134], [2.57, 5.787, 15.764], [1.923, 2.062, 15.662], [5.633, 1.028, 16.03], [4.706, 2.795, 17.161], [1.613, 7.611, 17.69], [1.001, 2.382, 14.184], [0.402, 6.743, 14.567], [8.006, 2.256, 18.163], [1.951, 2.05, 12.53], [4.975, 1.414, 12.341], [1.574, 0.407, 17.736], [4.897, 5.295, 17.391], [4.58, -0.231, 15.056], [9.222, 7.389, 17.819], [5.218, 6.102, 13.129], [5.913, 3.988, 16.153], [6.773, 0.601, 17.696]]}, "run_times": ["melt and quench of 2 cells with the learned potential PET-MAD, 64 runs (168 atoms): 2,104 to 5,550 s each on 4 vCPUs (AMD EPYC, Intel Xeon).", "r²SCAN relaxation, 128 runs (168 atoms): 101 to 1,248 s each on 16 vCPUs (AMD EPYC, Intel Xeon).", "HSE06 single point, 4 runs (168 atoms): 422 to 907 s each on 16 vCPUs (AMD EPYC, Intel Xeon)."]}